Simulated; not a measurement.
{"formula": "Ba3AlAs3", "space_group": "Pnma", "property": "Bader charges", "method": {"name": "r²SCAN+rVV10, with Bader's analysis of the density", "program": "our DFT code", "known_error": "In our tests on over 100 crystals, our DFT code's and VASP's mean charges of an element differed by 0.01 e in the median, and by about 0.3 e at most, in perchlorates, where our DFT code's match a calculation with all the electrons."}, "notes": ["Sites are numbered by element in the order of the structure's list, and are given only where an element's atoms differ by 0.05 e or more.", "A Bader charge is not an oxidation state: in a salt it's usually smaller, and in an alloy it also counts how the atoms share the space.", "Our own script averages the atoms' charges, and gives any maximum of the density on a bond between two like atoms of a non-metal or metalloid to those atoms."], "caution": "The crystal's structure or ground state is in some doubt; see the notes after the results.", "values": {"mean_charges_e": {"Ba": 1.3, "Al": 1.78, "As": -1.89}, "charges_of_unlike_sites_e": {"Ba1": 1.34, "Ba2": 1.27, "Ba3": 1.29}, "mean_basin_volumes_Å3": {"Ba": 29.2, "Al": 10.0, "As": 41.9}}, "structure": {"cell": {"a": 13.871, "b": 4.534, "c": 14.203}, "sites": [["Ba", "4c", 0.0851, 0.25, 0.1058], ["Ba", "4c", 0.2768, 0.25, 0.3009], ["Ba", "4c", 0.3686, 0.25, 0.9969], ["Al", "4c", 0.0591, 0.25, 0.7061], ["As", "4c", 0.032, 0.25, 0.342], ["As", "4c", 0.0829, 0.25, 0.8792], ["As", "4c", 0.224, 0.25, 0.6292]], "relaxed_in": "r²SCAN+rVV10", "starting_structure": "a guess, made by putting other elements into another crystal's structure, and relaxing or resizing it with learned potentials"}, "ground_state": {"method": "r²SCAN+rVV10", "program": "our DFT code", "energy_above_hull_meV_per_atom": 35, "magnetic_order": "none"}, "notes_on_the_results": {"notes": ["The remaining notes are on the crystal's structure and ground state.", "The crystal lies 35 meV per atom above another structure of this formula, a measured one (COD 1540502) in space group Cmce.", "At its size, the gap in r²SCAN+rVV10 is typically 20 to 40% too narrow, by our tests, and can be under half the real one."]}, "run_times": {"this_property": ["Our DFT code, r²SCAN+rVV10 single point with Bader charges (28 atoms, 60 k-points): 24 s on 16 vCPUs (AMD EPYC)."]}}